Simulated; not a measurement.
{"material": "amorphous Si₅₈Al₂₄Zr₁₈ oxynitride with 43% N", "family": "silicate glasses and oxynitrides", "design": {"base": "Si", "second": "Zr", "second_percent": 18, "third": "Al", "third_percent": 24, "fourth": null, "fourth_percent": 0, "nitrogen": 43}, "nominal_atomic_percent": {"Al": 9.42, "N": 26.12, "O": 34.62, "Si": 22.77, "Zr": 7.07}, "method": "The learned potential PET-MAD-S 1.6 cooled 6 melts of about 99 atoms (starting temperature 3800 to 4200 K) at 83 to 92 K/ps, with its pressure corrected to DFT's, to 45% of their starting temperature, and then to 300 K in a few ps. r²SCAN+rVV10 then relaxed each glass's atoms and volume at 0 K. Springs kept the hot anions from pairing. So fast a quench leaves more disorder than a real glass has, and the composition may really crystallise or unmix. VASP then calculated the cells in r²SCAN+rVV10 at one k-point, without spin. A cell counts as relaxed if no force is over 0.15 eV/Å. A learned potential proposes how the ions follow a strain or a field, and directions in which it slides are pinned. That can leave one cell's modulus a fifth too high. The moduli are Voigt's averages, an upper bound. Neighbours are counted within 1.32 times the cation's usual distance to its three nearest anions, and their means are over the cations. The mean bond length averages each kind of bond's median. The formation energy is from the elements' crystals and molecules, whose runs had their own cutoff and k-meshes, with no correction. The electrons' responses are plain r²SCAN's. The spectrum is of independent electrons on a finer mesh, with the empty bands raised by HSE06's shift. Tauc's line is fitted where α is 30,000 to 200,000 per cm, and no gap is given where it ends well below the cells' lowest transitions. The index is at 633 nm, from ε∞ in a finite field, with that spectrum's dispersion.", "check_against_measurements": {"summary": "Against measurements on dense films and bulk glasses of oxides and oxynitrides, this method's mean error, and its root-mean-square error in a change, were: density 1% low and 5% (45 cases); Young's modulus 18% low and 21% (29 cases); index 1% high and 3% (34 cases); dielectric constant κ 3% low and 37% (76 cases); Tauc gap 13% low and 23% (31 cases, and 1 with no value). Over amorphous materials of all sorts, they were 1% high and 2% for 50 bond lengths, and 1% high and 13% for 53 coordination numbers. No formation energy or thermal conductivity was compared.", "properties": {"density": {"bar": "met", "least_change_taken_as_resolved": "12%"}, "Young's modulus": {"bar": "missed, with an error in a change of 21% (23% among films), against a bar of 11% and 64% for predicting no change", "least_change_taken_as_resolved": "26%"}, "refractive index": {"bar": "missed, with an error in a change of 4.1% among films, against a bar of 3.5% and 19% for predicting no change", "least_change_taken_as_resolved": "7%"}, "dielectric constant κ": {"bar": "missed, with an error in a change of 37% (45% among films), against a bar of 15% and 90% for predicting no change", "least_change_taken_as_resolved": "57%"}, "Tauc gap": {"bar": "missed, with an error in a change of 23%, against a bar of 9% and 39% for predicting no change", "least_change_taken_as_resolved": "26%"}, "mean bond length": {"bar": "missed, with an error in a change of 2.7% among films, against a bar of 2% and 22% for predicting no change", "least_change_taken_as_resolved": "4%"}, "mean coordination number": {"bar": "missed, with an error in a change of 13% (15% among films), against a bar of 10% and 69% for predicting no change", "least_change_taken_as_resolved": "17%"}}}, "density_g_per_cm3": {"mean": 3.388, "standard_error": 0.02, "cells": 6}, "youngs_modulus_gpa": {"mean": 155.883, "standard_error": 3.138, "cells": 6}, "refractive_index": {"mean": 1.926, "standard_error": 0.005, "cells": 4}, "static_dielectric_constant": {"mean": 9.609, "standard_error": 0.217, "cells": 4}, "tauc_gap_ev": {"mean": 3.96, "standard_error": 0.079, "cells": 4}, "mean_coordination": {"mean": 4.393, "standard_error": 0.023, "cells": 6}, "mean_bond_length_angstrom": {"mean": 1.838, "standard_error": 0.004, "cells": 6}, "formation_energy_ev_per_atom": {"mean": -2.254, "standard_error": 0.007, "cells": 6}, "reuss_lower_bound_on_youngs_modulus_gpa": 146.824, "neighbours": {"Al": {"N": {"number": 1.786, "median_distance_angstrom": 1.88}, "O": {"number": 2.464, "median_distance_angstrom": 1.814}}, "N": {"Al": {"number": 0.641, "median_distance_angstrom": 1.88}, "Si": {"number": 1.878, "median_distance_angstrom": 1.72}, "Zr": {"number": 0.744, "median_distance_angstrom": 2.174}}, "O": {"Al": {"number": 0.67, "median_distance_angstrom": 1.814}, "Si": {"number": 1.218, "median_distance_angstrom": 1.64}, "Zr": {"number": 0.631, "median_distance_angstrom": 2.184}}, "Si": {"N": {"number": 2.154, "median_distance_angstrom": 1.72}, "O": {"number": 1.846, "median_distance_angstrom": 1.64}}, "Zr": {"N": {"number": 2.762, "median_distance_angstrom": 2.174}, "O": {"number": 3.095, "median_distance_angstrom": 2.184}}}, "spectrum": {"note": "Near and below the gap it includes the defect states that so fast a quench leaves.", "photon_energy_ev": [3.0, 3.5, 4.0, 4.5, 5.0, 5.5, 6.0, 6.5, 7.0], "epsilon_2": [0.007, 0.02, 0.024, 0.181, 0.586, 1.217, 1.586, 1.856, 2.162]}, "notes_on_the_results": {"remarks": ["HSE06's highest filled and lowest empty levels at Γ, which may be a defect's, lie 4.48, 4.12, 2.81, 4.18 eV apart in the cells. It puts the six levels on each side of the gap 0.99 eV further apart, on average, than r²SCAN does.", "Tauc's line is fitted to the cells' mean r²SCAN spectrum of independent electrons, raised by that much, where α is 30,000 to 200,000 cm⁻¹. α first reaches 10,000 cm⁻¹ at 4.20 eV and 100,000 cm⁻¹ at 5.30 eV.", "The cells' own indices are 1.934, 1.931, 1.912, 1.928, and those cells' mean density is 3.402 g/cm³."]}, "run_times": ["melt and quench on the learned potential PET-MAD-S 1.6 (with VASP's single points, to correct its pressure), 6 runs (97 to 102 atoms): 12,302 to 13,001 s each on 4 vCPUs (AMD EPYC).", "r²SCAN+rVV10 relaxation in VASP, 6 runs (97 to 102 atoms): 250 to 347 s each on 16 vCPUs (AMD EPYC, Intel Xeon).", "r²SCAN response to a field in VASP, 4 runs (97 to 102 atoms): 670 to 1,845 s each on 16 vCPUs (AMD EPYC, Intel Xeon).", "r²SCAN+rVV10 force constants in VASP, 4 runs (97 to 102 atoms): 378 to 733 s each on 16 vCPUs (AMD EPYC).", "r²SCAN+rVV10 elastic constants in VASP, 6 runs (97 to 102 atoms): 517 to 846 s each on 16 vCPUs (AMD EPYC, Intel Xeon).", "HSE06 levels in VASP, 4 runs (97 to 102 atoms): 104 to 169 s each on 16 vCPUs (AMD EPYC, Intel Xeon).", "r²SCAN optical spectrum in VASP, 4 runs (97 to 102 atoms): 425 to 756 s each on 16 vCPUs (AMD EPYC, Intel Xeon)."]}